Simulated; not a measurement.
{"step": "CHC* → CH* + C*", "face": "Cu(111)", "about": "Part of a network of reactions for the thermal atomic layer deposition of Cu on itself. The slab was cut from the crystal at rev-vdW-DF2's lattice (a = 3.608 Å), and is 6.2 Å thick, with its lowest 50% of atoms held. In rev-vdW-DF2's tests of this slab with Cl, CO and an adatom, a finer k-mesh than the energies' moved an energy of adsorption by up to 0.02 eV (1.4%), a wider cell (where the site was the same) by 0.03 eV (2.2%), and more held layers by 0.04 eV (3.0%), where the percentages are of those energies' mean size.", "method": "Plane-wave PAW DFT in our DFT code. rev-vdW-DF2 made the structures and vibrations, from starts that learned potentials proposed, and r²SCAN+rVV10, optB88-vdW and RPBE are single points on those structures. optB88-vdW is close kin to rev-vdW-DF2, so their agreement shows little, and RPBE has no dispersion, so it binds large fragments too weakly. A star marks what is adsorbed. Each fragment is alone in its cell on a clean face, where a film that grows is crowded and rough. Energies are electronic, with no zero-point energy unless they say so. The slab is Cu64, with its lowest 32 atoms held, in a cell of 0.90 nm² by 22.5 Å, with a dipole correction. Its k-mesh is 2×2 shifted for structures and 4×4 shifted for energies, which are extrapolated from a Gaussian smearing of 0.2 eV. Each energy had a search for lower electronic states. rev-vdW-DF2's also tested for a magnet, and the other methods have spin only where it found one. Wavenumbers are with the slab held still, so by the reduced mass the stretch of a bond to one of its atoms is too low, by up to about half where that atom is much the lighter. Reactants and products are each at their lowest found, and apart, from runs that aren't among those timed here. Atoms count as bonded within 1.22 times the sum of their covalent radii plus 0.1 Å, and hollows of different stacking aren't told apart.", "search": "The learned potential PET-MAD began 18 scans and 40 guesses with the bonds half made, and refined the lowest, which it also tried at 24 other places. Another learned potential climbed from 32 copies of the lowest tops. DFT tried 3 of the lowest paths, and a lower one may exist. Moves between sites and conformers are taken to be faster than the step. One calculator jumped between all these structures, which is the likely cause of any warning on its trajectory's energy.", "known_errors": ["Against 15 barriers of small molecules on Ru, Rh, Ir and NiAl, derived from measurements (three are those of functionals that match molecular beams, one of them RPBE), the mean absolute error was 0.41 eV (46% of the mean size) in rev-vdW-DF2, 0.50 (55%) in r²SCAN+rVV10, 0.35 (39%) in optB88-vdW and 0.16 (18%) in RPBE. On average rev-vdW-DF2 put the 7 from the gas 0.56 eV (77%) too low, the 5 splittings on the surface 0.29 eV (31%) too low and the 3 recombinations 0.28 eV (22%) too high. In rev-vdW-DF2, 29 differences between them of over 0.2 eV (0.87 on average) were 58% off, and 86% had the right sign. So rev-vdW-DF2 missed our pass mark (0.2 eV and 25%, with differences under 50% off and 85% right in sign). RPBE met it. Trends between faces are barely tested. No measured case had a halogen, a precursor or a large ligand, or was on Mo or a silicide.", "A random 162 steps were searched again on PET-MAD alone, about three times as hard and from another seed. In rev-vdW-DF2 its top was over 0.1 eV lower (about 14% of a typical barrier) in 24, and that much higher in 11. Only 10 of the lower ones were converged saddles that lead to the products, and those were at most 0.5 eV lower.", "As a test of the program alone, VASP made r²SCAN+rVV10 single points on the same structures for 1099 steps of smaller fragments without spin. Its barriers differed from our DFT code's by a mean 0.004 eV (0.6% of their mean size), and by at most 0.03."], "outcome": "The top is a saddle that was converged on DFT's forces, with a negative curvature along its mode. DFT relaxations from its two sides gave the structures before and after it. Those could stop at 0.05 eV/Å, so either may be a shelf and no true minimum.", "top_above_the_reactants_eV": {"rev-vdW-DF2": 2.77, "r²SCAN+rVV10": 2.86, "optB88-vdW": 2.8, "RPBE": 2.84, "range": "0.09 eV, 3% of their mean size (0.09 eV without RPBE)"}, "reaction_energy_eV": {"rev-vdW-DF2": 2.44, "r²SCAN+rVV10": 2.47, "optB88-vdW": 2.46, "RPBE": 2.47, "range": "0.03 eV, 1% of their mean size (0.03 eV without RPBE)", "signs": "agree"}, "rates": {"about": "By transition-state theory, at kT/h over the highest in free energy of the top and the two sides, with no tunnelling, diffusion or count of equivalent paths. Where two fragments meet, a constant is per site, and is to be multiplied by both coverages. The adsorbate's atoms vibrate harmonically on a rigid slab, with imaginary modes and those under 50 cm⁻¹ raised to that, which understates the entropy of what is loosely bound.", "°C": [200, 300, 400], "forward": {"rev-vdW-DF2_zero_point_change_to_the_top_eV": -0.06, "rev-vdW-DF2_prefactor_over_the_top_at_300_°C_per_s": "2.7e+12", "log10_rate_constant_per_s": {"rev-vdW-DF2": [-16.5, -11.5, -7.9], "r²SCAN+rVV10": [-17.5, -12.2, -8.5], "optB88-vdW": [-16.8, -11.7, -8.1], "RPBE": [-17.2, -12.0, -8.4], "range": [1.0, 0.7, 0.6], "range_without_RPBE": [1.0, 0.7, 0.6]}}, "backward": {"rev-vdW-DF2_zero_point_change_to_the_top_eV": -0.02, "rev-vdW-DF2_prefactor_over_the_top_at_300_°C_per_s": "7.9e+12", "log10_rate_constant_per_s": {"rev-vdW-DF2": [9.5, 10.1, 10.6], "r²SCAN+rVV10": [8.9, 9.7, 10.2], "optB88-vdW": [9.5, 10.1, 10.5], "RPBE": [9.2, 9.8, 10.3], "range": [0.6, 0.4, 0.4], "range_without_RPBE": [0.6, 0.4, 0.4]}}}, "in_rev-vdW-DF2": {"apart": {"CHC*": "C to 3 Cu (×2)", "CH*": "C to 3 Cu", "C*": "C to 3 Cu"}, "along_the_path": {"before": {"eV_against_the_top_on_the_structures_mesh": -2.86, "parting_C1–C2_Å": 1.3, "bonded": "C to 3 Cu; C to 2 Cu"}, "top": {"eV_against_the_top_on_the_structures_mesh": 0.0, "parting_C1–C2_Å": 2.48, "bonded": "C to 3 Cu (×2)"}, "after": {"eV_against_the_top_on_the_structures_mesh": -0.27, "parting_C1–C2_Å": 3.39, "bonded": "C to 4 Cu; C to 3 Cu"}}, "at_the_top": {"bonds_to_the_slab_Å": {"C1–Cu(s)": [1.85, 1.87, 1.87], "C2–Cu(s)": [1.91, 1.93, 1.93]}, "own_bonds_Å": {"C2–H3": 1.1}, "bader_charge_e": -1.0, "bader_charges_e": {"C1": -0.56, "C2": -0.53, "H3": 0.09}, "work_function_eV": {"clean": 5.02, "with_it": 5.09}, "d_band_centre_of_the_bonded_atoms_when_clean_eV": -2.44, "largest_move_of_a_slab_atom_Å": 0.21, "wavenumbers_cm-1": "281 382 412 457 493 511 592 733 3038", "structure_Å": "C1 0.00 0.00 1.09; C2 -1.23 2.14 1.25; H3 -1.15 2.09 2.34; Cu(s) -0.05 -1.57 0.08; Cu(s) -1.46 0.61 0.09; Cu(s) 1.35 0.78 0.09; Cu(s) -2.59 2.92 0.12; Cu(s) 0.04 2.97 0.10"}}, "doubts": ["Some of these results are doubtful; see the notes after them."], "notes_on_the_results": {"doubts": ["On a rigid slab the saddle has no imaginary mode, so its lowest one is left out of the rates."]}, "run_times": ["a search for a fragment's poses with the learned potential PET-MAD (67 atoms): 107 s on 16 vCPUs (AMD EPYC).", "a search for a step's saddles with the learned potential PET-MAD (67 atoms): 414 s on 16 vCPUs (Intel Xeon).", "rev-vdW-DF2 search for a saddle and its ends in our DFT code, with the learned potential PET-MAD choosing the steps (67 atoms): 535 s on 16 vCPUs (AMD EPYC).", "rev-vdW-DF2 relaxation of a slab in our DFT code (64 atoms): 33 s on 16 vCPUs (AMD EPYC).", "rev-vdW-DF2 single point on a slab in our DFT code, with a search for lower electronic states, 3 runs (64 to 67 atoms): 61 to 418 s each on 16 vCPUs (AMD EPYC, Intel Xeon).", "r²SCAN+rVV10 single point on a slab in our DFT code, with a search for lower electronic states, 2 runs (64 to 67 atoms): 156 to 188 s each on 16 vCPUs (AMD EPYC).", "optB88-vdW single point on a slab in our DFT code, with a search for lower electronic states, 2 runs (64 to 67 atoms): 51 to 295 s each on 16 vCPUs (AMD EPYC, Intel Xeon).", "RPBE single point on a slab in our DFT code, with a search for lower electronic states, 2 runs (64 to 67 atoms): 42 to 110 s each on 16 vCPUs (AMD EPYC, Intel Xeon).", "searches for saddles and their ends with a learned potential, and not DFT (67 atoms): 22 s on one shared H100.", "rev-vdW-DF2 force constants of an adsorbate by finite differences in our DFT code (67 atoms): 385 s on 16 vCPUs (Intel Xeon)."]}